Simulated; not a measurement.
{"formula": "La2Au6Al3", "space_group": "R-3c", "property": "optical response and colour of a metal", "method": {"name": "r²SCAN", "program": "dft", "known_error": "In our tests on 21 metals, its reflectance near 633 nm missed the measured one by 4 percentage points in the median, but by 19 to 28 in copper, TiN and AuAl₂, and in an earlier test by 38 in VN."}, "notes": ["The spectrum is that of independent particles, without local fields or spin–orbit coupling. The free electrons' damping isn't calculated, but taken as 0.1 eV. The transitions between bands are smeared by 0.1 eV, and their lifetimes, which would smooth peaks and dips, are left out.", "A reflectance is a flat surface's at normal incidence, and the colour is that of its mirror reflection in daylight. They and ε are means over polarisations. The film is free-standing and has that mean ε, and the sunlight is AM1.5G. The sphere is far smaller than the wavelength, and a value for a range is a mean over photon energy.", "r²SCAN puts the filled d bands of Au too high, so any transitions from them begin too low, in a true metal by some tenths of an eV. r²SCAN misplaces the f levels of La, so the transitions from or to them are unreliable.", "The lowest plasmon is taken as the first energy at which ε₁ rises through zero with an ε₂ under 2, or under 5 if that zero is sharp. The strongest peak of energy loss can lie far higher. Over 8 eV ε₁ often grazes zero, so the plasmon can be many eV wide, and another zero could have counted. Its energy hasn't been tested against measurement."], "structure": {"cell": {"a": 8.443, "c": 21.639}, "sites": [["La", "12c", 0, 0, 0.0911], ["Au", "36f", 0.0158, 0.3692, 0.3488], ["Al", "18e", 0.1907, 0, 0.25]], "relaxed_in": "r²SCAN", "starting_structure": "a guess, made by putting other elements into another crystal's structure, and relaxing or resizing it with learned potentials"}, "values": {"unscreened_plasma_energy_of_free_electrons_eV": 2.5, "least_unscreened_plasma_energy_over_polarisations_eV": 2.32, "polarisation_of_plasmon_and_onset": "along c", "lowest_plasmon_eV": 11.9, "interband_onset_eV": null, "reflectance_percent": {"450 nm": 48, "550 nm": 53, "633 nm": 55, "650 nm": 55}, "permittivity_at_633_nm": {"ε1": -2.8, "ε2": 17}, "interband_ε2": {"0.5 eV": 99, "0.75 eV": 68, "1 eV": 43, "1.25 eV": 30, "1.5 eV": 24, "2 eV": 17, "3 eV": 11, "5 eV": 7.4}, "plasmonic_quality_−ε1/ε2_at_633_nm": 0.16, "colour_CIELAB": {"L*": 78, "a*": -1, "b*": 5, "C*": 6}, "sunlight_absorbed_by_an_opaque_piece_percent": 40, "daylight_through_a_10_nm_film_percent": 28, "width_of_hyperbolic_range_eV": 0.0, "absorption_of_a_small_sphere_in_water_um2_per_um3": {"400 to 700 nm": 19, "700 to 1350 nm": 5.3}, "mean_interband_ε2_from_800_to_2500_nm": 50}, "ground_state": {"method": "r²SCAN", "program": "dft", "energy_above_hull_meV_per_atom": 0, "magnetic_order": "none"}, "notes_on_the_results": {"notes": ["The free electrons' plasma energy is 2.50 eV (2.3 across c and 2.8 along c). The plasmon is given for light polarised along c, where the crystal conducts best. That polarisation's ε₁ first rises through zero at 2.22 eV, but with an ε₂ of 15 that is too damped to count as a plasmon. The lowest zero that is sharp, or has little loss, is the plasmon at 11.90 eV.", "For light polarised along c, the ε₂ of the transitions between bands is already over 1 at 0.3 eV, the lowest energy that is looked at, so no onset is given. A clear window, in which it stays under 1 just above the plasmon, is looked for only where the plasmon lies under 5 eV.", "At 633 nm, depending on the polarisation, it reflects 56% across c and 53% along c, a contrast of 3 points.", "The absorption of a small sphere of it in water has no strong, clear peak between 0.5 and 5 eV, but rises to 70 μm² per μm³ by 5 eV. The sphere's plasmon needs ε₁ near −3.5 and a small ε₂.", "From 2.79 eV to 3.05 eV, ε₁ is negative for one polarisation and positive for another, and that is the widest of several such stretches. But to count as hyperbolic it has to be larger in size than ε₂ in both, and no such range is 0.05 eV wide. Within that stretch it comes nearest at 2.93 eV, where ε is −0.68 + 10i across c and 0.76 + 12i along c."]}, "run_times": {"this_property": ["r²SCAN single point with independent-particle optics (22 atoms, 5×5×5 k-mesh, 321 bands, k·p interpolation between the k-points): 6.6 min on 4 vCPUs (Intel Xeon)."]}}